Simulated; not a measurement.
{"formula": "K3Tl2PtO6", "space_group": "C2/m", "property": "relaxed structure and formation energy", "method": {"name": "r²SCAN", "program": "dft", "known_error": "On oxides and halides in our tests, it missed measured formation enthalpies by 0.07 eV per atom and volumes by 1% on average. Its competing phases and elements may have used any of our builds. Put on one zero, their energies agreed within 0.13 meV per atom in nine of ten, but about one magnetic run in fifty ended in another state."}, "notes": ["A learned potential took the relaxation's first steps, and DFT finished it. No distortion of lower symmetry was looked for, except any that an order of spins or orbitals brings, so the crystal may be unstable against one.", "The values with spin–orbit coupling rest on a further run, with no atom moved. All the others leave it out.", "The hull is built from a list of measured and predicted phases of these elements, in the same method. Most of those were relaxed by a learned potential and then loosely by DFT, which in a few left the potential's cell as it was.", "In our tests the cohesive energies of 22 transition metals missed by 0.4 eV per atom on average, and a compound carries its elements' errors in proportion.", "Without spin–orbit coupling, which lowers free atoms of Tl, Pb, Bi and Po, the cohesive energy is too high.", "The states at the Fermi level are averaged over about 0.1 eV.", "A label such as K1 counts that element's sites, in the structure's order.", "The formation energy is relative to bcc K, hcp Tl, fcc Pt and O₂ molecules.", "Our list of phases has no other structure of this formula, so none was compared."], "structure": {"cell": {"a": 5.99, "b": 10.336, "c": 6.317, "beta": 108.7}, "sites": [["K", "2a", 0, 0, 0], ["K", "4g", 0, 0.3294, 0], ["Tl", "4h", 0, 0.1662, 0.5], ["Pt", "2d", 0, 0.5, 0.5], ["O", "4i", 0.2782, 0, 0.6872], ["O", "8j", 0.2055, 0.3567, 0.6868]], "relaxed_in": "r²SCAN", "before_relaxation": {"source": "a calculated one from the Alexandria database", "space_group": "C2/m", "cell": {"a": 6.097, "b": 10.522, "c": 6.398, "beta": 108.86}, "sites": [["K", "2a", 0, 0, 0], ["K", "4g", 0, 0.3316, 0], ["Tl", "4h", 0, 0.1665, 0.5], ["Pt", "2d", 0, 0.5, 0.5], ["O", "4i", 0.2792, 0, 0.6861], ["O", "8j", 0.2048, 0.3575, 0.6872]]}}, "values": {"formation_energy_eV_per_atom": -1.097, "energy_above_hull_meV_per_atom": 70, "cohesive_energy_eV_per_atom": 3.55, "band_gap_eV": 0.0, "states_at_fermi_level_per_eV_per_atom": 0.31, "unenhanced_sommerfeld_coefficient_mJ_per_K2_per_mol_of_atoms": 0.74, "density_g_per_cm3": 7.33, "volume_Å3_per_atom": 15.43, "magnetic_order": "none", "formation_energy_with_spin_orbit_eV_per_atom": -1.088, "band_gap_with_spin_orbit_eV": 0.0, "states_at_fermi_level_with_spin_orbit_per_eV_per_atom": 0.32, "dimensions_of_bonding": 3, "is_polar": false, "nearest_neighbours_Å": {"Pt–O": 2.04, "Tl–O": 2.42, "K–O": 2.64}, "neighbours": {"K1": "6 O (4 at 2.64 and 2 at 2.97 Å) [KO₆ octahedron, uneven bonds, angles 68 to 112°]", "K2": "6 O (4 at 2.66 and 2 at 2.91 Å) [KO₆ octahedron, angles 68 to 105°]", "Tl": "6 O (4 at 2.42 and 2 at 2.43 Å) [TlO₆ octahedron, angles 71 to 101°]", "Pt": "6 O at 2.04 Å [PtO₆ octahedron, angles 87 to 93°]", "O1": "1 Pt at 2.04 Å, 2 Tl at 2.42 Å and 3 K (2 at 2.66 and 1 at 2.97 Å)", "O2": "1 Pt at 2.04 Å, 2 Tl at 2.42 and 2.43 Å and 3 K (1 at 2.64, 1 at 2.66 and 1 at 2.91 Å)"}, "shortest_distances_of_other_pairs_Å": {"K–K": 3.4, "Tl–Tl": 3.44, "Tl–Pt": 3.45, "K–Tl": 3.58, "K–Pt": 3.59}, "lowest_mixture_of_other_formulas": [{"formula": "K3Tl3PtO8", "space_group": "R-3m", "share_of_atoms": 0.417, "formation_energy_eV_per_atom": -1.131, "structure_is_by_analogy": true}, {"formula": "KTlO2", "space_group": "R-3m", "share_of_atoms": 0.333, "formation_energy_eV_per_atom": -1.182, "structure_is_from": "the Materials Project"}, {"formula": "K3Pt2O4", "space_group": "Cmcm", "share_of_atoms": 0.25, "formation_energy_eV_per_atom": -1.209, "structure_is_from": "the Materials Project"}], "energy_above_that_mixture_meV_per_atom": 70}, "notes_on_the_results": {"notes": ["Through its 6 O, Tl shares edges with 3 Tl and 3 Pt. Through its 6 O, Pt shares edges with 6 Tl. That count leaves out K.", "No lower state came from starting with parallel spins.", "Its Fermi level lies about 0.8 eV above a gap of about 1.1 eV, with 1 electron between them for every 12 atoms."]}, "run_times": {"relaxation_and_ground_state": ["The learned potential PET-MAD, first guess at the structure, which DFT may not use (12 atoms): 11 s on 4 vCPUs (Intel Xeon).", "r²SCAN single point, 2 runs (12 atoms): 14 s (160 k-points, light settings) and 17 s (60 k-points, spin-polarised) on 4 vCPUs (Intel Xeon).", "r²SCAN single point, 3 runs (12 atoms): from 10 s (160 k-points, spin-polarised, light settings) to 15 s (480 k-points) on 16 vCPUs (Intel Xeon), summing to 35 s.", "r²SCAN relaxation (12 atoms, 216 k-points, 6 steps): 22 s on 16 vCPUs (Intel Xeon).", "r²SCAN single point with band energies (12 atoms, 256 k-points, bands at 366 k-points): 28 s on 16 vCPUs (Intel Xeon).", "r²SCAN single point with density of states (12 atoms, 96 k-points, 768-point k-mesh for the density of states): 19 s on 16 vCPUs (Intel Xeon).", "r²SCAN+SOC single point with density of states (12 atoms, 96 k-points, 768-point k-mesh for the density of states): 38 s on 16 vCPUs (Intel Xeon).", "Together these used 41 vCPU-minutes."]}}